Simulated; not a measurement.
{"formula": "C18H18FNO", "space_group": "P-1", "property": "refractive index and optical absorption", "method": {"name": "r²SCAN+rVV10 by independent particles, moved to HSE06's gap, without excitons, local fields, phonons or spin–orbit coupling", "program": "dft", "known_error": "In our tests on three crystals of molecules or rare-gas atoms the refractive index was 6 to 9% too high, partly because their relaxed cells are denser than the measured ones."}, "notes": ["Local fields, which are strong in a molecule or a molecular ion, would lower the index most along its bonds, and can halve the birefringence, though they hardly changed a carbonate's.", "The onsets rest on HSE06's gap, which is too narrow in such crystals, and leave out excitons, which lower a real edge and so take back much of that error, or reverse it. In our two tests, that gap lay 0.3 and 0.4 eV above the measured edge of absorption.", "Coordinates of k are in the reciprocal axes of the conventional cell.", "The remaining notes are on the crystal's structure and ground state.", "In a crystal of molecules, the gap in r²SCAN+rVV10 was typically 35 to 45% narrower than by G₀W₀ in our tests."], "values": {"refractive_index_at_long_wavelengths": 1.75, "electronic_permittivity": 3.06, "refractive_index_at_589_nm": 1.79, "refractive_index_at_589_nm_by_polarisation": {"at 40° from b": 1.64, "at 34° from a": 1.8, "at 51° from b": 1.92}, "birefringence_at_long_wavelengths": 0.241, "birefringence_at_589_nm": 0.273, "abbe_number": 25, "onset_of_direct_absorption_at_1_per_μm_eV": 4.15, "onset_above_band_gap_eV": 0.05, "onset_of_direct_absorption_at_10_per_μm_eV": 4.22, "direct_absorption_at_589_nm_per_μm": 0, "efficiency_of_an_ideal_solar_cell_0.5_μm_thick_by_direct_absorption_percent": 0.0}, "structure": {"cell": {"a": 8.147, "b": 9.438, "c": 9.668, "alpha": 67.29, "beta": 80.05, "gamma": 79.12}, "sites": [["C", "2i", 0.0034, 0.0825, 0.1397], ["C", "2i", 0.0692, 0.2091, 0.0267], ["C", "2i", 0.1117, 0.9631, 0.2333], ["C", "2i", 0.1186, 0.1916, 0.6501], ["C", "2i", 0.1396, 0.326, 0.3645], ["C", "2i", 0.1755, 0.3153, 0.5045], ["C", "2i", 0.182, 0.9303, 0.845], ["C", "2i", 0.2009, 0.4385, 0.2325], ["C", "2i", 0.2408, 0.039, 0.6865], ["C", "2i", 0.24, 0.2147, 0.0065], ["C", "2i", 0.2557, 0.96, 0.573], ["C", "2i", 0.2734, 0.4192, 0.5097], ["C", "2i", 0.2847, 0.9731, 0.2085], ["C", "2i", 0.293, 0.7047, 0.7858], ["C", "2i", 0.3007, 0.5403, 0.238], ["C", "2i", 0.3375, 0.5291, 0.3775], ["C", "2i", 0.3501, 0.099, 0.0956], ["C", "2i", 0.3619, 0.8014, 0.6282], ["H", "2i", -0.0139, 0.3013, 0.9544], ["H", "2i", 0.0641, 0.2456, 0.3589], ["H", "2i", 0.118, 0.2344, 0.7412], ["H", "2i", 0.1327, 0.7431, 0.3848], ["H", "2i", 0.1303, 0.946, 0.5577], ["H", "2i", 0.1724, 0.4453, 0.1244], ["H", "2i", 0.168, 0.677, 0.7851], ["H", "2i", 0.2008, 0.9777, 0.9273], ["H", "2i", 0.2985, 0.4134, 0.6186], ["H", "2i", 0.31, 0.0329, 0.4626], ["H", "2i", 0.3477, 0.6275, 0.1347], ["H", "2i", 0.3649, 0.066, 0.6897], ["H", "2i", 0.3685, 0.881, 0.2804], ["H", "2i", 0.3635, 0.7393, 0.5528], ["H", "2i", 0.375, 0.5963, 0.8323], ["H", "2i", 0.4167, 0.6066, 0.3833], ["H", "2i", 0.4829, 0.1095, 0.0778], ["H", "2i", 0.4926, 0.8134, 0.6298], ["O", "2i", 0.2833, 0.783, 0.8879], ["N", "2i", 0.0486, 0.8404, 0.3524], ["F", "2i", 0.3027, 0.3382, 0.8942]], "relaxed_in": "r²SCAN+rVV10", "starting_structure": "a measured one from the Crystallography Open Database"}, "ground_state": {"method": "r²SCAN+rVV10", "program": "dft", "energy_above_hull_meV_per_atom": 190, "magnetic_order": "none"}, "notes_on_the_results": {"notes": ["Every transition is moved up by 0.85 eV, which makes the least direct gap 4.14 eV, as in HSE06. The band gap in HSE06 is 4.11 eV, and without phonons nothing is absorbed between the two.", "The transition across r²SCAN+rVV10's least direct gap, at the zone-boundary point k = (0, 0, 0.5), is forbidden or nearly so: its Kane energy 2|p|²/m is under 0.01 eV. The first transition at that point whose mean Kane energy is 1 eV or more lies 1.18 eV higher. But absorption is strong just above that gap, so the transition across the least direct gap doesn't describe the edge.", "Some polarisation reaches 1 per μm at 4.14 eV, and at 4.49 eV all of them do, a spread of 0.36 eV. The first polarisation lies at 10° from a and the last at 11° from c, 79° apart.", "Up to 11 eV, the mean ε₂, smoothed by 0.1 eV, has peaks of 1.2 at 4.3 eV, 2.6 at 5.3 eV, 5.5 at 6.0 eV and 0.68 at 7.7 eV.", "The remaining notes are on the crystal's structure and ground state.", "Its volume ends 7% smaller than in the measured structure from which it began. The calculation leaves out thermal and zero-point expansion."]}, "run_times": {"this_property": ["HSE06 single point with band energies (78 atoms, 8 k-points, bands at 4 k-points): 35 s on 32 vCPUs (Intel Xeon).", "r²SCAN+rVV10 single point with independent-particle optics (78 atoms, 36 k-points, 281 bands, k·p interpolation between the k-points): 84 s on 16 vCPUs (Intel Xeon).", "r²SCAN+rVV10 single point with independent-particle optics (78 atoms, 36 k-points, 1 k-point for the optics, 105 empty bands): 53 s on 16 vCPUs (Intel Xeon).", "Together these used 55 vCPU-minutes."]}}